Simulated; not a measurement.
{"formula": "Cs6HF5", "space_group": "C2/m", "property": "electric field gradients and quadrupole couplings", "method": {"name": "r²SCAN+rVV10", "program": "dft", "known_error": "In our tests on 74 crystals, 83 quadrupole couplings of various elements lay typically 10% from the measured ones, and within 25% four times in five, though small ones can be far off."}, "notes": ["The gradients are for atoms at rest. Vzz is the tensor's principal value of largest size. A coupling is the size of eQVzz/h, for the isotope's tabulated quadrupole moment Q (Stone, IAEA, INDC(NDS)-0833, 2021). A site's number counts its element's sites in the structure's order.", "Our tests had no ²H.", "The remaining notes are on the crystal's structure and ground state.", "The gap in r²SCAN+rVV10 is typically 20 to 30% too narrow, by our tests."], "values": {"sites": {"Cs1": {"Vzz_1e21_V_per_m2": 0.62, "asymmetry": 0.1, "Vzz_axis": "along b", "isotope": "133Cs", "quadrupole_coupling_size_MHz": 0.052, "highest_NQR_line_MHz": 0.011}, "Cs2": {"Vzz_1e21_V_per_m2": -0.54, "asymmetry": 0.24, "Vzz_axis": "at 49° to its shortest bond (to F)", "isotope": "133Cs", "quadrupole_coupling_size_MHz": 0.044, "highest_NQR_line_MHz": 0.009}, "H": {"Vzz_1e21_V_per_m2": 0.0}, "F1": {"Vzz_1e21_V_per_m2": -0.37, "asymmetry": 0.19}, "F2": {"Vzz_1e21_V_per_m2": 0.027, "asymmetry": 0.03}, "F3": {"Vzz_1e21_V_per_m2": 0.193, "asymmetry": 0.06}}}, "structure": {"cell": {"a": 7.337, "b": 12.713, "c": 7.336, "beta": 109.48}, "sites": [["Cs", "4i", 0.2555, 0, 0.7454], ["Cs", "8j", 0.2451, 0.3298, 0.7469], ["H", "2a", 0, 0, 0], ["F", "2d", 0, 0.5, 0.5], ["F", "4g", 0, 0.3327, 0], ["F", "4h", 0, 0.1645, 0.5]], "relaxed_in": "r²SCAN+rVV10", "starting_structure": "a calculated one from the Alexandria database"}, "ground_state": {"method": "r²SCAN+rVV10", "program": "dft", "energy_above_hull_meV_per_atom": 4, "magnetic_order": "none"}, "notes_on_the_results": {"notes": ["At H, Vzz is under 0.005 in size, and is counted as zero."]}, "run_times": {"this_property": ["r²SCAN+rVV10 single point with electric field gradients (12 atoms, 5×5×5 k-mesh): 7 s on 16 vCPUs (AMD EPYC)."]}}